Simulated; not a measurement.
{"formula": "Pd2AgZn3", "space_group": "P4/mmm", "property": "electric field gradients and quadrupole couplings", "method": {"name": "r²SCAN", "program": "our DFT code", "known_error": "In our tests on 74 crystals, 83 quadrupole couplings of various elements lay typically 10% from the measured ones, and within 25% four times in five, though small ones can be far off."}, "notes": ["The gradients are for atoms at rest. Vzz is the tensor's principal value of largest size. A coupling is the size of eQVzz/h, for the isotope's tabulated quadrupole moment Q (Stone, IAEA, INDC(NDS)-0833, 2021). A site's number counts its element's sites in the structure's order.", "The gradient at Pd is what is left of large parts that cancel. In our repeats of gradients over 0.3 × 10²¹ V/m² that passed our other checks, our DFT code's and VASP's sizes differed by over a quarter at 3 of 36 sites of Pd and 12 of 55 of Pt."], "caution": "Some of these results are doubtful; see the notes after them.", "structure": {"cell": {"a": 2.925, "c": 10.159}, "sites": [["Pd", "2g", 0, 0, 0.3397], ["Ag", "1a", 0, 0, 0], ["Zn", "1d", 0.5, 0.5, 0.5], ["Zn", "2h", 0.5, 0.5, 0.1804]], "relaxed_in": "r²SCAN", "starting_structure": "a calculated one from the Alexandria database"}, "values": {"sites": {"Pd": {"Vzz_1e21_V_per_m2": 3.51, "asymmetry": 0.0, "isotope": "105Pd", "quadrupole_coupling_size_MHz": 55.9, "highest_NQR_line_MHz": 16.8}, "Ag": {"Vzz_1e21_V_per_m2": 2.94, "asymmetry": 0.0}, "Zn1": {"Vzz_1e21_V_per_m2": -1.3, "asymmetry": 0.0, "Vzz_axis": "along c", "isotope": "67Zn", "quadrupole_coupling_size_MHz": 3.84, "highest_NQR_line_MHz": 1.15}, "Zn2": {"Vzz_1e21_V_per_m2": -0.7, "asymmetry": 0.0, "Vzz_axis": "along c", "isotope": "67Zn", "quadrupole_coupling_size_MHz": 2.06, "highest_NQR_line_MHz": 0.617}}}, "ground_state": {"method": "r²SCAN", "program": "our DFT code", "energy_above_hull_meV_per_atom": 25, "magnetic_order": "none"}, "notes_on_the_results": {"notes": ["At Zn2, a coarser mesh of k-points changes the gradient by 10%.", "At Pd and Ag, a coarser mesh of k-points may change the gradient by up to a quarter, or by 0.04 × 10²¹ V/m² where it is small."]}, "run_times": {"this_property": ["Our DFT code, r²SCAN single point with electric field gradients (6 atoms, 4,500 k-points): 14 s on 16 vCPUs (AMD EPYC).", "Our DFT code, r²SCAN single point with electric field gradients (6 atoms, 2,250 k-points): 23 s on 4 vCPUs (AMD EPYC).", "Together these used 5.3 vCPU-minutes."]}}